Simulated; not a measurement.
{"formula": "Co2(PO4)Cl", "space_group": "C2/c", "property": "Bader charges", "method": {"name": "r²SCAN+U (U = 2.3 eV on Co), with Bader's analysis of the density", "program": "our DFT code", "known_error": "In our tests on over 100 crystals, our DFT code's and VASP's mean charges of an element differed by 0.01 e in the median, and by about 0.3 e at most, in perchlorates, where our DFT code's match a calculation with all the electrons."}, "notes": ["A Bader charge is not an oxidation state: in a salt it's usually smaller, and in an alloy it also counts how the atoms share the space.", "Our own script averages the atoms' charges, and gives any maximum of the density on a bond between two like atoms of a non-metal or metalloid to those atoms.", "The remaining notes are on the crystal's structure and ground state.", "In our tests on oxides, the gap in r²SCAN with a U missed measured ones by 0.5 eV on average, and was about as often too wide as too narrow.", "r²SCAN+U can choose the wrong magnetic order, or give one to a crystal that really has none."], "caution": "The crystal's structure or ground state is in some doubt; see the notes after the results.", "values": {"mean_charges_e": {"Co": 1.42, "P": 3.88, "O": -1.51, "Cl": -0.66}, "mean_basin_volumes_Å3": {"Co": 9.8, "P": 2.8, "O": 14.3, "Cl": 25.0}}, "structure": {"cell": {"a": 13.573, "b": 9.146, "c": 9.243, "beta": 133.08}, "sites": [["Co", "4a", 0, 0, 0], ["Co", "4e", 0, 0.2719, 0.25], ["Co", "8f", 0.181, 0.2574, 0.1732], ["P", "8f", 0.2327, 0.0084, 0.4847], ["O", "8f", 0.1239, 0.096, 0.2861], ["O", "8f", 0.153, 0.0709, 0.0257], ["O", "8f", 0.1692, 0.381, 0.346], ["O", "8f", 0.1895, 0.4059, 0.032], ["Cl", "8f", 0.0737, 0.2646, 0.5765]], "relaxed_in": "r²SCAN+U (U = 2.3 eV on Co)", "starting_structure": "a measured one from the Crystallography Open Database"}, "ground_state": {"method": "r²SCAN+U", "program": "our DFT code", "energy_above_hull_meV_per_atom": 0, "magnetic_order": "ferrimagnetic", "kind_of_order_is_decided_in_this_method": false}, "notes_on_the_results": {"notes": ["The remaining notes are on the crystal's structure and ground state.", "The magnetic order is undecided, since the lowest states are too close to rank with confidence. Its opposed Co moments are equal, as in an antiferromagnet, and it counts as ferrimagnetic only because no symmetry relates their sites."]}, "run_times": {"this_property": ["Our DFT code, r²SCAN+U single point with Bader charges (32 atoms, 105 k-points, spin-polarised): 2.8 min on 16 vCPUs (AMD EPYC)."]}}